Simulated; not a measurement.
{"formula": "Ca2Hf3S8", "space_group": "C2/m", "property": "lattice thermal conductivity", "of": {"temperature_K": 300}, "method": {"name": "the phonons' Boltzmann equation with three-phonon, four-phonon and isotope scattering, and wave-like tunnelling between branches, on forces from r²SCAN", "program": "The DFT code, phono3py 4.13 and FourPhonon 1.3, with our own scripts for the force constants", "known_error": "In our test of r²SCAN near 300 K on 44 crystals that are bonded in three dimensions, it lay typically 13% above single crystals' measured values and 50% above polycrystals', and one in ten was off by a factor of 2."}, "notes": ["The crystal is taken as perfectly ordered, and any mixing of its elements on one kind of site, as in a solid solution, would usually lower the conductivity, and greatly if their masses differ widely.", "The conductivity is a mean over directions, for the perfect lattice as it is at 0 K, whether or not that survives to this temperature.", "The force constants were fitted to the forces in 108 randomly displaced supercells, with Born charges found by perturbation theory with r²SCAN.", "The strongest bonds set the cubic forces' share, which says little of a loosely held atom.", "The carriers' medians are weighted by the heat that each mode carries, and that of the free path needn't be the product of the other two. These medians follow whichever modes still carry the heat, so more scattering can raise them.", "Branches are counted from the lowest at each wavevector.", "The phonons' mesh has 630 wavevectors, and a listed mode's share of the heat is that of all its equivalent wavevectors together. The modes nearest Γ also stand for the longer waves that the mesh misses, so their shares, and those of the lowest frequencies, depend on the mesh.", "Tunnelling between branches is in the conductivity, and is left out of the shares of the heat and of the medians.", "An element's sites are numbered in the order in which the structure lists them.", "Wavevectors q are in the reciprocal axes of the conventional cell.", "The values leave out spin–orbit coupling.", "The remaining notes are on the crystal's structure and ground state.", "The gap in r²SCAN is typically 20 to 30% too narrow, by our tests."], "values": {"conductivity_W_per_m_K": 3.7, "conductivity_by_axis_W_per_m_K": {"a": 3.0, "b": 3.6, "c": 4.5}, "principal_conductivities_W_per_m_K": [2.9, 3.6, 4.5], "isotopically_pure_conductivity_W_per_m_K": 3.7, "conductivity_in_100_nm_grains_W_per_m_K": 2.1, "conductivity_by_axis_within_one_100_nm_grain_W_per_m_K": {"a": 1.7, "b": 2.1, "c": 2.5}, "frequency_below_which_heat_is_carried_in_100_nm_grains_cm-1": {"50%": 46, "90%": 124}, "percent_of_heat_by_the_lowest_three_branches_in_100_nm_grains": 71, "lattice_thermal_diffusivity_mm2_per_s": 2.3, "isochoric_heat_capacity_MJ_per_m3_K": 1.57, "heat_carriers": {"median_free_path_nm": 71, "median_speed_km_per_s": 2.3, "median_lifetime_ps": 28, "percent_of_heat_capacity_that_carries_half_the_heat": 0.52}, "frequency_below_which_heat_is_carried_cm-1": {"50%": 35, "90%": 96}, "percent_of_heat_by_frequency_cm-1": {"0 to 20": 13, "20 to 40": 47, "40 to 60": 23, "60 to 80": 5, "80 to 100": 3, "100 to 120": 4, "120 to 140": 1, "over 140": 5}, "percent_of_heat_by_branch": {"1": 23, "2": 31, "3": 29, "4": 1, "5": 1, "6": 3, "7 to 39": 11}, "modes_that_carry_the_most_heat": [{"branch": 3, "at": "q = (0, 1/7, 0)", "equivalent_wavevectors": 2, "frequency_cm-1": 30, "speed_km_per_s": 4.5, "lifetime_ps": 70, "percent_of_heat": 3.6}, {"branch": 3, "at": "q = (1/5, 0, 0)", "equivalent_wavevectors": 2, "frequency_cm-1": 23, "speed_km_per_s": 4.5, "lifetime_ps": 100, "percent_of_heat": 3.5}, {"branch": 3, "at": "q = (0, 0, 1/9)", "equivalent_wavevectors": 2, "frequency_cm-1": 28, "speed_km_per_s": 4.6, "lifetime_ps": 63, "percent_of_heat": 2.9}, {"branch": 2, "at": "q = (1/5, 1/7, 0)", "equivalent_wavevectors": 4, "frequency_cm-1": 21, "speed_km_per_s": 2.6, "lifetime_ps": 100, "percent_of_heat": 2.7}, {"branch": 3, "at": "q = (1/5, 1/7, −1/9)", "equivalent_wavevectors": 4, "frequency_cm-1": 39, "speed_km_per_s": 4.1, "lifetime_ps": 42, "percent_of_heat": 2.6}, {"branch": 1, "at": "q = (1/5, 0, −1/9)", "equivalent_wavevectors": 2, "frequency_cm-1": 12, "speed_km_per_s": 2.3, "lifetime_ps": 220, "percent_of_heat": 2.5}, {"branch": 3, "at": "q = (1/5, 0, −1/9)", "equivalent_wavevectors": 2, "frequency_cm-1": 31, "speed_km_per_s": 4.5, "lifetime_ps": 53, "percent_of_heat": 2.3}, {"branch": 3, "at": "q = (1/5, 1/7, 0)", "equivalent_wavevectors": 4, "frequency_cm-1": 34, "speed_km_per_s": 4.2, "lifetime_ps": 32, "percent_of_heat": 2.2}], "heat_capacity_weighted_anharmonic_linewidth_percent_of_frequency": 2.2, "cubic_forces_at_classical_thermal_displacements_percent_of_harmonic": 18, "four_phonon_percent_of_heat_carrying_phonons_scattering": 6, "tunnelling_percent_of_conductivity": 5}, "structure": {"cell": {"a": 13.799, "b": 7.497, "c": 6.39, "beta": 108.93}, "sites": [["Ca", "4i", 0.2614, 0, 0.8394], ["Hf", "2a", 0, 0, 0], ["Hf", "4h", 0, 0.2636, 0.5], ["S", "4i", 0.1072, 0, 0.4069], ["S", "4i", 0.3875, 0, 0.5629], ["S", "8j", 0.1108, 0.2336, 0.9029]], "relaxed_in": "r²SCAN", "starting_structure": "a calculated one from the Alexandria database"}, "ground_state": {"method": "r²SCAN", "program": "dft", "energy_above_hull_meV_per_atom": 21, "magnetic_order": "none"}, "notes_on_the_results": {"notes": ["The direction of the lowest principal value lies 4° from the normal to b and c.", "The conductivity would be 6% higher without four-phonon scattering, and unchanged in the relaxation-time approximation.", "Our own correction for the longest sound waves, which phono3py's mesh samples poorly, gives 15% of the conductivity.", "The grains' walls are taken to scatter every phonon. The conductivity in grains includes 0.17 W/(m K) of tunnelling, which was calculated again with the walls' scattering added to the modes' widths. The values by axis within one grain include tunnelling.", "Tunnelling isn't calculated again for the mean values without four-phonon scattering and with one isotope of each element, but is held at 0.17 W/(m K).", "By the fitted force constants, the lowest optical mode at Γ is 63 cm⁻¹, moving the atoms mostly along a, with 91% of its kinetic energy on Hf (91% on Hf2); and the lowest mode of the waves that double the cell, at the zone-boundary point q = (1, 0, 0), is 35 cm⁻¹, moving the atoms mostly along b, with 77% of its kinetic energy on Hf (60% on Hf2 and 17% on Hf1) and 23% on S. Under 40 cm⁻¹ the fit can be off by tens of cm⁻¹, and can hide a weak instability. A mode can be low because its atoms are heavy, so these shares needn't show which atom is held most loosely.", "A separate calculation of its harmonic spectrum, by frozen waves, found no imaginary mode at its own wavevectors."]}, "run_times": {"this_property": ["Drawing of randomly displaced supercells: 2 s on 4 vCPUs (AMD EPYC).", "r²SCAN single point, 106 runs: from 8 s (52 atoms, 4 k-points) to 29 s (65 atoms, 12 k-points) on 16 vCPUs (AMD EPYC), summing to 26 min.", "r²SCAN single point, 6 runs (39 atoms, 6 k-points): 26 to 27 s each on 4 vCPUs (AMD EPYC), summing to 2.6 min.", "r²SCAN DFPT permittivity and Born charges with their ground state (13 atoms, 48 k-points, further k-points of its own for the field's response): 42 s on 16 vCPUs (AMD EPYC).", "phono3py and FourPhonon, phonon Boltzmann transport with three-phonon scattering and randomly sampled four-phonon processes, after a fit of force constants to given forces (13 atoms, 630 three-phonon q-points): 6.2 min on 16 vCPUs (AMD EPYC).", "Together these used 9.0 vCPU-hours."]}}